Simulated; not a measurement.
{"formula": "BiNi2Te2", "space_group": "R-3m", "property": "relaxed structure and formation energy", "method": {"name": "r²SCAN+rVV10", "program": "dft", "known_error": "On layered crystals in our tests, it missed measured formation enthalpies by 0.08 eV per atom and volumes by 1.9% on average. Its competing phases and elements may have used any of our builds. Put on one zero, their energies agreed within 0.13 meV per atom in nine of ten, but about one magnetic run in fifty ended in another state."}, "notes": ["A learned potential took the relaxation's first steps, and DFT finished it. No distortion of lower symmetry was looked for, except any that an order of spins or orbitals brings, so the crystal may be unstable against one.", "The values with spin–orbit coupling rest on a further run, with no atom moved. All the others leave it out. In our tests on four compounds of Pb, formation energies lay 0.12 eV per atom below measured enthalpies on average without the coupling, and 0.03 below with it.", "The hull is built from a list of measured and predicted phases of these elements, in the same method. Most of those were relaxed by a learned potential and then loosely by DFT, which in a few left the potential's cell as it was.", "In our tests the cohesive energies of 22 transition metals missed by 0.4 eV per atom on average, and a compound carries its elements' errors in proportion.", "Without spin–orbit coupling, which lowers free atoms of Tl, Pb, Bi and Po, the cohesive energy is too high.", "The states at the Fermi level are averaged over about 0.1 eV."], "values": {"formation_energy_eV_per_atom": -0.072, "energy_above_hull_meV_per_atom": 117, "cohesive_energy_eV_per_atom": 3.55, "band_gap_eV": 0.0, "states_at_fermi_level_per_eV_per_atom": 0.7, "unenhanced_sommerfeld_coefficient_mJ_per_K2_per_mol_of_atoms": 1.64, "density_g_per_cm3": 8.82, "volume_Å3_per_atom": 21.9, "magnetic_order": "none", "formation_energy_with_spin_orbit_eV_per_atom": -0.05, "band_gap_with_spin_orbit_eV": 0.0, "states_at_fermi_level_with_spin_orbit_per_eV_per_atom": 0.72, "dimensions_of_bonding": 2, "is_polar": false, "nearest_neighbours_Å": {"Ni–Te": 2.48, "Bi–Ni": 2.82}, "neighbours": {"Bi": "6 Ni at 2.82 Å [octahedron, angles 86 to 94°]", "Ni": "3 Te at 2.48 Å and 3 Bi at 2.82 Å", "Te": "3 Ni at 2.48 Å"}, "shortest_distances_of_other_pairs_Å": {"Bi–Bi": 3.86, "Ni–Ni": 3.86}, "lowest_mixture_of_other_formulas": [{"formula": "BiNiTe", "space_group": "Pmn2_1", "share_of_atoms": 0.6, "formation_energy_eV_per_atom": -0.177, "structure_is_from": "OQMD"}, {"formula": "NiTe", "space_group": "R3m", "share_of_atoms": 0.4, "formation_energy_eV_per_atom": -0.208, "structure_is_by_analogy": true}], "energy_above_that_mixture_meV_per_atom": 117}, "structure": {"cell": {"a": 3.86, "c": 25.459}, "sites": [["Bi", "3a", 0, 0, 0], ["Ni", "6c", 0, 0, 0.4012], ["Te", "6c", 0, 0, 0.2229]], "relaxed_in": "r²SCAN+rVV10", "before_relaxation": {"source": "a calculated one from the Alexandria database", "space_group": "R-3m", "cell": {"a": 3.936, "c": 25.506}, "sites": [["Bi", "3a", 0, 0, 0], ["Ni", "6c", 0, 0, 0.4025], ["Te", "6c", 0, 0, 0.2238]]}}, "notes_on_the_results": {"notes": ["Through its 3 Te, Ni shares corners with 6 Ni (Ni–Te–Ni 102°). That count leaves out Bi.", "The strongest bonds, judged by their lengths, form layers, and the shortest contact between those is Te–Te at 3.63 Å.", "The formation energy is relative to rhombohedral Bi, ferromagnetic fcc Ni and trigonal Te.", "Another structure of this formula, one built by analogy with a form of Ni₂SbTe₂, in space group P6_3/mmc, lies 108 meV per atom below the crystal. That structure has a formation energy of −0.180 eV per atom and 21.8 Å³ per atom, and is listed with 10 atoms in its primitive cell. On its own mesh of k-points, that structure's gap is zero in r²SCAN+rVV10.", "No lower state came from starting with parallel or opposed spins."]}, "run_times": {"relaxation_and_ground_state": ["The learned potential PET-OMat, first guess at the structure, which DFT may not use (5 atoms): 10 s on 4 vCPUs (AMD EPYC).", "r²SCAN+rVV10 single point, 9 runs: from 8 s (5 atoms, 392 k-points, light settings) to 21 s (10 atoms, 196 k-points, spin-polarised, light settings) on 4 vCPUs (Intel Xeon), summing to 2.3 min.", "r²SCAN+rVV10 single point, 2 runs (10 atoms, 196 k-points, spin-polarised, light settings): 11 s each on 16 vCPUs (Intel Xeon).", "r²SCAN+rVV10 relaxation (5 atoms, 432 k-points, 6 steps): 21 s on 4 vCPUs (Intel Xeon).", "r²SCAN+rVV10 relaxation (5 atoms, 968 k-points, 5 steps): 10 s on 16 vCPUs (Intel Xeon).", "r²SCAN+rVV10 single point with band energies (5 atoms, 400 k-points, bands at 276 k-points): 9 s on 16 vCPUs (Intel Xeon).", "r²SCAN+rVV10 single point with density of states (5 atoms, 200 k-points, 1,600-point k-mesh for the density of states): 15 s on 4 vCPUs (Intel Xeon).", "r²SCAN+rVV10+SOC single point with density of states (5 atoms, 200 k-points, 1,600-point k-mesh for the density of states): 16 s on 16 vCPUs (AMD EPYC).", "Together these used 27 vCPU-minutes."]}}